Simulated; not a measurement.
{"formula": "MgZnO2", "space_group": "Pmc2_1", "property": "a dopant's or impurity's charge states, levels and formation energy", "of": {"defect": "H on O's site", "site": ["O", "2a", 0, 0.1638, 0.6163]}, "series": ["Guests on O's site in MgZnO2 (Pmc2_1)", "H on O's site in different crystals"], "results": {"r²SCAN": {"method": {"name": "r²SCAN supercell at one k-point, searched from several starting structures in PBEsol, corrected for its size, and set against HSE06's band edges, with the energies of the states that are stable or nearly so from a larger supercell of 160 atoms", "program": "VASP 6.6.1 for the supercells and the alignment of the band edges, and our DFT code for the host's permittivities, gap in HSE06 and competing phases, with our own scripts for the search, the relaxations and the size correction", "known_error": "As it's run here, 16 levels of single donors were 0.12 eV from measured ones on average, or 39% of their mean depth. It gave no value for 4 more, which may be the harder ones. The tests of the method as it's run here weren't blind: the calculation, and our rules for which values count, were refined after results on those cases had been seen, though nothing was fitted to them. With earlier builds and no larger supercell, a blind test missed our pass mark on 20 donors, whose depths were 0.15 eV from measured ones on average (75% of the mean depth). Formation energies were checked only for 8 interstitial 3d metals in Si, and were 0.43 eV (16%) from measured ones on average, and mostly too low.", "formation_energies": "They are VASP's, all lowered by 0.16 eV, which is our DFT code's difference from it on single points at a charge of +1, each with its own elements. That is because VASP's PAW files here are lighter."}, "values": {"host_band_gap_in_HSE06_eV": 3.87, "stable_charges": [1, 0], "transition_levels": [{"charges": "+1/0", "rests_on": "a hydrogen-like model with r²SCAN's band mass", "above_valence_band_eV": 3.78, "below_conduction_band_eV": 0.08, "kind": "shallow donor"}], "formation_energy_with_fermi_level_at_valence_band_top_eV": {"+1": -0.98, "0": 2.81}, "formation_energy_with_fermi_level_in_mid_gap_eV": 0.96, "growth_for_these_energies": {"favours_the_defect": "most", "chemical_potentials_from_elements_at_0_K_eV": {"H": -0.71, "O": -3.28}, "in_equilibrium_with": ["the phases into which the crystal would decompose, in its place", "H₂ gas at 1000 K and 1 bar", "elemental Zn", "solid ZnO from the Materials Project"]}}, "bader_charges": {"method": "Bader's partition of r²SCAN's density in our DFT code, on VASP's structures and spins, in units of e. They are usually much smaller than formal charges.", "by_the_cell's_charge": {"+1": {"guest": -0.65, "atom_that_it_replaces": -1.5, "nearest_neighbours": [{"element": "Mg", "count": 2, "mean_charge": 1.73, "in_the_perfect_crystal": 1.74}, {"element": "Zn", "count": 2, "mean_charge": 1.2, "in_the_perfect_crystal": 1.27}]}}}, "second_code": {"method": "Our DFT code repeated the stable states in r²SCAN as single points on VASP's structures and spins, with its own PAW files and its own energies of the elements. It then searched each for a lower electronic state, with the spin free and the atoms held. The structures, the band edges, any change in a larger supercell and any hydrogen-like estimate are taken from the first calculation, so those aren't checked.", "formation_energy_from_the_elements_in_mid_gap": {"VASP_eV": 3.69, "dft_eV": 3.53, "difference_as_percent": -4.3}, "search_by_charge": {"+1": "It found no state more than 0.05 eV lower."}}}, "HSE06": {"method": {"name": "HSE06 supercell at one k-point, with the atoms relaxed from where r²SCAN left them after a search in PBEsol, and also from where the other hybrid did, and corrected for its size, with r²SCAN's changes of energy in a larger supercell of 160 atoms", "program": "Our DFT code, after the semilocal runs in VASP 6.6.1, with our own scripts for the search, the relaxations and the size correction", "known_error": "As it's run here, 19 levels of single donors were 0.10 eV from measured ones on average, or 32% of their mean depth. It gave no value for 1 more, which may be the harder ones. The tests of the method as it's run here weren't blind: the calculation, and our rules for which values count, were refined after results on those cases had been seen, though nothing was fitted to them. With an earlier build of VASP, no larger supercell and the atoms held, a blind test missed our pass mark on 20 donors, whose depths were 0.13 eV from measured ones on average (59% of the mean depth)."}, "values": {"host_band_gap_eV": 3.87, "stable_charges": [1, 0], "transition_levels": [{"charges": "+1/0", "rests_on": "a hydrogen-like model with r²SCAN's band mass", "above_valence_band_eV": 3.78, "below_conduction_band_eV": 0.08, "kind": "shallow donor"}]}}, "DD-RSH-CAM": {"method": {"name": "DD-RSH-CAM supercell at one k-point, with the atoms relaxed from where r²SCAN left them after a search in PBEsol, and corrected for its size, with r²SCAN's changes of energy in a larger supercell of 160 atoms", "program": "Our DFT code, after the semilocal runs in VASP 6.6.1, with our own scripts for the search, the relaxations and the size correction", "known_error": "As it's run here, 20 levels of single donors were 0.15 eV from measured ones on average, or 50% of their mean depth, and mostly too deep. The tests of the method as it's run here weren't blind: the calculation, and our rules for which values count, were refined after results on those cases had been seen, though nothing was fitted to them. With an earlier build of VASP, no larger supercell and the atoms held, a blind test missed our pass mark on 17 donors, whose depths were 0.19 eV from measured ones on average (79% of the mean depth)."}, "values": {"host_band_gap_eV": 5.73, "stable_charges": [1, 0], "transition_levels": [{"charges": "+1/0", "rests_on": "a hydrogen-like model with r²SCAN's band mass", "above_valence_band_eV": 5.65, "below_conduction_band_eV": 0.08, "kind": "shallow donor"}]}}}, "agreement": "The functionals r²SCAN, HSE06 and DD-RSH-CAM agree that this defect can turn positive (a donor level), and that it is stable at a charge of +1 and 0. A level counts here however deep it is, and needn't dope the crystal. The one level that can be compared is (+1/0): r²SCAN, HSE06 and DD-RSH-CAM make it shallow by the same hydrogen-like model, and differ by 1% of the gap. These results aren't independent: the hybrids start from r²SCAN's structures and spins, or from each other's, and try no other charge, and r²SCAN takes HSE06's band edges.", "formation_energy_from_the_elements_in_mid_gap": {"about": "The guest comes from its element at 0 K, and any atom that it replaces returns to its own, so no compound limits their chemical potentials. The Fermi level is in the middle of HSE06's gap, and each method has its own lowest charge there. The elements have r²SCAN's structures and magnetic orders in each method, but for weak moments and moves worth under 0.05 eV, and any change that r²SCAN found in a larger supercell is added in each. Unless it's noted otherwise, the r²SCAN and rev-vdW-DF2 values are VASP's, shifted by our DFT code's difference from it on single points in r²SCAN. The HSE06 value comes from the same code and supercells as its levels, with no dispersion forces. The rev-vdW-DF2 value comes from single points in VASP on r²SCAN's structures and spins, at each charge within 0.5 eV of the lowest in r²SCAN. HSE06's and rev-vdW-DF2's formation energies haven't been checked against measurements.", "r²SCAN": {"program": "VASP, shifted towards our DFT code", "charge": 1, "energy_eV": 3.53}, "HSE06": {"program": "our DFT code", "charge": 1, "energy_eV": 3.32, "by_charge_with_fermi_level_at_valence_band_top_eV": {"+1": 1.39}}, "rev-vdW-DF2": {"program": "VASP, shifted towards our DFT code", "charge": 1, "energy_eV": 3.43}, "agreement": {"on_the_sign": "they agree", "spread_eV": 0.21, "spread_as_percent_of_the_mean_size": 6}}, "explaining_quantities": {"about": "These are for the first supercell, and the charges that came out stable, except those whose energy is only an estimate. Each functional relaxes from the last one's structure, and stops once it's predicted to gain under 8 meV more (16 in r²SCAN, after its first step), so distances may be a few hundredths of an Å off its own minimum, or still the last one's. One k-point can split bonds that should be equal, by as much as 6% for a soft centre in a narrow gap, and so a splitting of that size doesn't show a real distortion. A guest's move off its site may be false too. Orbitals are Kohn–Sham ones at the supercell's one k-point, which misses the band edges, and count from that functional's own valence-band top with no correction for the cell's charge, so they aren't transition levels. The nearest atoms needn't all be bonded.", "host_band_edges_on_r²SCAN's_structure_with_the_mean_potentials_aligned": {"r²SCAN": {"valence_band_top_eV": 0.0, "conduction_band_bottom_eV": 2.66}, "HSE06": {"valence_band_top_eV": -0.92, "conduction_band_bottom_eV": 2.95}}, "host_static_permittivity_in_r²SCAN_principal_values": [6.5, 6.9, 7.7], "r²SCAN": {"moments_and_shares": "within VASP's atomic spheres", "nearest_atoms_of_the_replaced_atom_Å": {"Mg": [1.97, 1.97], "Zn": [1.98, 1.98]}, "by_charge": {"+1": {"no_atom_moved_in_this_functional": true, "nearest_atoms_Å": {"Zn": [1.93, 1.93], "Mg": [2.23, 2.24]}, "guest_off_its_site_Å": 0.17, "largest_move_of_a_host_atom_Å": 0.19, "the_cell's_moment_μB": 0, "highest_filled_orbital": {"eV": -0.1, "percent_on_the_guest": 0}, "lowest_empty_orbital": {"eV": 3.51, "percent_on_the_guest": 1}}}}, "HSE06": {"moments_and_shares": "Hirshfeld's and Voronoi's, in our DFT code", "nearest_atoms_of_the_replaced_atom_Å": {"Mg": [1.97, 1.98], "Zn": [1.98, 1.98]}, "by_charge": {"+1": {"nearest_atoms_Å": {"Zn": [1.98, 1.99], "Mg": [2.21, 2.25]}, "guest_off_its_site_Å": 0.11, "largest_move_of_a_host_atom_Å": 0.22, "the_cell's_moment_μB": 0, "highest_filled_orbital": {"eV": -0.09, "percent_on_the_guest": 0}, "lowest_empty_orbital": {"eV": 4.75, "percent_on_the_guest": 2}}}}, "DD-RSH-CAM": {"moments_and_shares": "Hirshfeld's and Voronoi's, in our DFT code", "nearest_atoms_of_the_replaced_atom_Å": {"Mg": [1.96, 1.97], "Zn": [1.98, 1.98]}, "by_charge": {"+1": {"nearest_atoms_Å": {"Zn": [2.03, 2.04], "Mg": [2.22, 2.29]}, "guest_off_its_site_Å": 0.12, "largest_move_of_a_host_atom_Å": 0.26, "the_cell's_moment_μB": 0, "highest_filled_orbital": {"eV": -0.13, "percent_on_the_guest": 0}, "lowest_empty_orbital": {"eV": 6.63, "percent_on_the_guest": 2}}}}}, "structure": {"host": {"relaxed_in": "r²SCAN", "relaxed_by": "our DFT code", "cell": {"a": 3.265, "b": 5.614, "c": 5.153}, "sites": [["Mg", "2a", 0, 0.1706, 0], ["Zn", "2b", 0.5, 0.333, 0.5002], ["O", "2a", 0, 0.1638, 0.6163], ["O", "2b", 0.5, 0.3324, 0.1146]], "starting_structure": "an ordered model of a disordered alloy, made by putting other elements into a structure from the Materials Project or the Crystallography Open Database and relaxing it with the learned potential PET-OMat"}, "defect_in_r²SCAN": {"supercell_vectors_Å": [[-6.529, 5.614, 5.153], [-6.529, 5.614, -5.153], [-6.529, -5.614, 5.153]], "the_16_nearest_atoms_from_the_guest_by_charge_Å": {"+1": [["Zn", 1.66, 0.83, -0.54], ["Zn", -1.66, 0.83, -0.54], ["Mg", 0.0, -2.15, -0.58], ["Mg", 0.0, -0.09, 2.24], ["O", 1.61, 0.79, -2.5], ["O", -1.61, 0.79, -2.5], ["O", 1.62, 2.67, 0.06], ["O", -1.62, 2.67, 0.06], ["Mg", 0.0, -0.11, -3.17], ["O", 0.0, -1.95, -2.5], ["O", 1.65, 0.81, 2.62], ["O", -1.65, 0.81, 2.62], ["O", 3.22, -0.15, 0.08], ["O", -3.23, -0.15, 0.08], ["O", 0.0, -1.98, 2.61], ["O", 1.64, -2.92, 0.07]]}}}, "notes": {"on all the methods": ["Charges from +1 to −1 were calculated, in a supercell of 64 atoms whose images lie 10.0 Å apart. There, at one mean-value k-point, away from Γ, VASP relaxed 32 defect structures with PBEsol, and then, with r²SCAN, the best at each charge that the defect held. A relaxation stops, often at its first step in the second functional, once it is predicted to gain under 4 meV more in the first or 8 meV in the second (16 after its first step), and that gain is counted. One that runs out of steps may have up to 50 meV left. The size correction (after Kumagai and Oba) uses a static permittivity of 6.5 to 7.7 by axis. Of the structures in PBEsol, 4 began from random distortions on the reported site, at a charge of +1. Where PBEsol left other forms near the best there, the lowest few were relaxed in r²SCAN too. Last, two in PBEsol began from the best structure of a nearby charge. That stage found no clearly lower state that is counted. Since the first supercell's size can decide between close structures, one more of them, at a charge of +1, was relaxed in r²SCAN in a larger one too. No clearly lower state came of that. Each of two sites of O had its own search through the charges. The numbers here are for the site O1, on which the defect costs least in r²SCAN, to within 0.05 eV, at a charge of +1.", "At a charge of −1 the extra electrons spread widely from each of the search's usual starting structures that settled in PBEsol, whose conduction band lies too low. So three distorted starting structures were relaxed again at a k-point where that band lies 1.02 eV higher. The lowest structure that kept those electrons localised was relaxed in r²SCAN at the usual k-point, and kept them there too.", "The levels on the other site are only for information, and are from r²SCAN's energies in the first supercell, counted from HSE06's valence-band top. On O2 it costs 0.10 eV more in mid-gap, and has (+1/0) shallow, about 0.084 eV from the conduction-band bottom by a hydrogen-like model.", "Only the nearest neighbours are listed, so longer bonds may be left out.", "An element's sites are numbered in the order in which the structure lists them.", "Every value leaves out spin–orbit coupling, which in r²SCAN hardly changes the host's gap.", "The host was relaxed with its symmetry kept. On a coarser k-mesh that both codes took, VASP's gap with the supercell's PAW files differs from our DFT code's in HSE06 by −0.040 eV (−1.0%), and in DD-RSH-CAM by −0.059 eV (−1.0%). The conduction-band bottom is set by our DFT code's gap, so depths below it from VASP's cells would change by as much against VASP's own.", "DD-RSH-CAM's share of exact exchange comes from the electronic permittivity in r²SCAN, and wasn't made self-consistent. Fitted to the screening in the random-phase approximation on r²SCAN's bands, its inverse range is 1.39 Å⁻¹.", "The search can still miss a lower structure. In 91 settled defects of a random sample, twelve further random starting structures at each charge that they held lowered the least energy at some Fermi level by over 0.1 eV in 11, in r²SCAN's first supercell. The median of those falls was 0.4 eV (17% of the gap), and the largest 1.9 eV. Counting unstable charges too, 27 of 424 states fell by over 0.1 eV. This record's values include no such further random structures.", "To scale any error here, 0.1 eV is 2.6% of this crystal's gap in HSE06. The tests and other runs of ours that the methods' notes cite mostly used earlier builds of the programs."], "on r²SCAN": ["Aligned by the mean electrostatic potential, HSE06's valence-band top lies 0.92 eV below r²SCAN's, and its conduction-band bottom 0.29 eV above r²SCAN's, whose gap is 2.66 eV with the supercell's settings. Unless it is said below, a deep level stays put while those edges move, so its depth changes by that edge's shift.", "With r²SCAN, VASP also relaxed the states that are stable or nearly so in a larger supercell, of 160 atoms whose images lie 13.1 Å apart, and corrected them likewise. That changed their energies by +0.02 eV at +1. The results include those changes, while the structures are the first cell's. Any other charge takes the change of the nearest one that was repeated. Counting from the valence-band top, the first cell alone gave (+1/0) shallow, about 0.084 eV from the conduction-band bottom by a hydrogen-like model.", "The level (+1/0) is shallow: no deeper state of its electron was found by a search that began in PBEsol, and a hydrogen-like model with a calculated band mass of 0.3 free-electron masses binds it by roughly 0.084 eV.", "At a charge of +1, it has 2 Zn at 1.93 Å and 2 Mg at 2.24 Å, where O had 2 Mg at 1.97 Å and 2 Zn at 1.98 Å.", "These energies put the crystal 51 meV per atom above its competing phases of other formulas, so it is taken as level with them, which narrows the chemical potentials' range or fixes them.", "With the Fermi level at the valence-band top, the formation energy is 7.49 eV at a charge of −1. By these runs that charge is never stable, and in a larger cell the defect may not keep it.", "H₂ and O₂ are taken as no richer than at 1000 K and 1 bar, and all else is at 0 K. With the Fermi level less than 0.98 eV above the valence-band top its energy is below zero, so it would form until it had pushed the Fermi level back. No growth is in equilibrium with so unstable a crystal. ", "HSE06 often makes so wide a gap too narrow, by a few tenths of an eV or, in the widest, by over 2 eV, so levels may lie further from one edge or both than is given, and one just inside the true gap may be missed. The edges' error also passes into the formation energies of charged states, and of those with a shallow or localised carrier.", "The chemical potentials rest on energies at 0 K in r²SCAN, by our DFT code, of the elements, the host and any competing phases, each relaxed within its symmetry and searched for lower magnetic states in small cells. Those phases were picked from lists of known and predicted crystals by earlier calculations and learned potentials' estimates, so one may have been missed. Unmeasured cells that seem to be only the host with a little of the guest weren't counted."], "on HSE06": ["Our DFT code then relaxed the perfect cell and four of the defect's structures in HSE06, on the same lattice. The perfect cell's atoms moved by up to 0.01 Å, which gained 0.01 eV, and the defect's structures were given the same moves beforehand. The valence-band top and the gap of 3.87 eV are HSE06's by our DFT code for the crystal's own cell, whose atoms were relaxed likewise, but on a k-mesh and with its symmetry kept. That hardly changed the gap.", "At each structure's end our DFT code searched for a lower electronic state, with the net spin free. The atoms were held in that search, so it can miss a state that is lower only once they have moved. For the states that count it found none more than 0.03 eV lower.", "At a charge of −1 the defect was also relaxed from the structure and spin that it has in DD-RSH-CAM, which gave no clearly lower state that it holds tightly.", "With r²SCAN, VASP also relaxed the states that are stable or nearly so in a larger supercell, of 160 atoms whose images lie 13.1 Å apart, and corrected them likewise. That changed their energies by +0.02 eV at +1. HSE06 wasn't run in that cell, and its energies at those charges are given the same changes. Any other charge takes the change of the nearest one that was repeated.", "As the Fermi level rises through the gap, the defect's charge goes from +1 to 0. (+1/0) is shallow: no deeper state of its electron was found, and a hydrogen-like model with a calculated band mass of 0.3 free-electron masses binds it by roughly 0.084 eV. No negative state was found to be stable in the gap (though the crossing (+1/−1) lies only 0.48 eV inside the conduction band).", "Counting from the valence-band top, the study from r²SCAN's energies, in the same gap, has (+1/0) shallow, about 0.084 eV from the conduction-band bottom by a hydrogen-like model.", "At a charge of +1, it has 2 Zn at 1.99 Å and 2 Mg at 2.21 to 2.25 Å, where O had 2 Mg at 1.98 Å and 2 Zn at 1.98 Å.", "In HSE06 some of the charge is in a band at a charge of 0, so that state is left out.", "The defect's own relaxation in HSE06 gained 0.01 eV at +1 and 0.03 eV at −1.", "These further numbers aren't settled. A state at a charge of 0 isn't counted, since some of the charge is in a band. If it is counted, then by HSE06's own states, at +1, 0 and −1, (+1/0) lies 0.49 eV inside the conduction band. The energy of so spread an electron depends on the cell. At its one k-point, the perfect crystal's lowest empty level lies 0.88 eV above the conduction-band bottom, and the electron gains up to 0.17 eV by exchange with itself.", "A shallow level's depth isn't the hybrid's own, since the model takes the mass and permittivity that the study in r²SCAN used. HSE06 often makes so wide a gap too narrow, by a few tenths of an eV or, in the widest, by over 2 eV, so levels may lie further from one edge or both than is given, and one just inside the true gap may be missed."], "on DD-RSH-CAM": ["Our DFT code then relaxed the perfect cell and three of the defect's structures in DD-RSH-CAM, on the same lattice. The perfect cell's atoms moved by up to 0.01 Å, which gained 0.01 eV, and the defect's structures were given the same moves beforehand. The valence-band top and the gap of 5.73 eV are DD-RSH-CAM's by our DFT code for the crystal's own cell, whose atoms were relaxed likewise, but on a k-mesh and with its symmetry kept. That widened the gap by 0.01 eV. DD-RSH-CAM's share of exact exchange falls from 100% at short range to 30% at long range, which is the inverse of the crystal's electronic permittivity, and is half way between at 0.3 Å.", "At each structure's end our DFT code searched for a lower electronic state, with the net spin free. The atoms were held in that search, so it can miss a state that is lower only once they have moved. For the states that count it found none more than 0.03 eV lower.", "With r²SCAN, VASP also relaxed the states that are stable or nearly so in a larger supercell, of 160 atoms whose images lie 13.1 Å apart, and corrected them likewise. That changed their energies by +0.02 eV at +1. DD-RSH-CAM wasn't run in that cell, and its energies at those charges are given the same changes. Any other charge takes the change of the nearest one that was repeated.", "As the Fermi level rises through the gap, the defect's charge goes from +1 to 0. (+1/0) is shallow: no deeper state of its electron was found, and a hydrogen-like model with a calculated band mass of 0.3 free-electron masses binds it by roughly 0.084 eV. No negative state was found to be stable in the gap (though the crossing (+1/−1) lies only 0.08 eV inside the conduction band).", "Counting from the valence-band top, the study from r²SCAN's energies, in HSE06's gap of 3.9 eV, has (+1/0) shallow, about 0.084 eV from the conduction-band bottom by a hydrogen-like model.", "At a charge of +1, it has 2 Zn at 2.04 Å and 2 Mg at 2.22 to 2.29 Å, where O had 2 Mg at 1.97 Å and 2 Zn at 1.98 Å.", "At a charge of −1 it can rearrange, but the best such structure that was found misses being stable by 0.24 eV where it comes nearest: it has 2 Mg at 1.87 to 2.06 Å and 1 Zn at 2.11 Å, where O had 2 Mg at 1.97 Å and 2 Zn at 1.98 Å (of which 2 Zn are now 2.35 to 3.51 Å away), and lies 1.7 Å off the site.", "In DD-RSH-CAM some of the charge is in a band at a charge of 0, so that state is left out.", "The defect's own relaxation in DD-RSH-CAM gained 0.06 eV at +1 and 0.14 eV at −1.", "These further numbers aren't settled. A state at a charge of 0 isn't counted, since some of the charge is in a band. If it is counted, then by DD-RSH-CAM's own states, at +1, 0 and −1, (+1/0) lies 0.08 eV inside the conduction band. The energy of so spread an electron depends on the cell. At its one k-point, the perfect crystal's lowest empty level lies 0.90 eV above the conduction-band bottom, and the electron gains up to 0.57 eV by exchange with itself.", "A shallow level's depth isn't the hybrid's own, since the model takes the mass and permittivity that the study in r²SCAN used. In our tests on oxides of Zn, Cd or main-group metals, DD-RSH-CAM's gap was usually wider than the measured one, in nine of them by 0.7 eV on average. So this gap may be too wide, and levels may lie nearer one edge or both than is given."]}, "run_times": ["HSE06 single point, with a search for lower states, in our DFT code (64 atoms): 159 s on 8 vCPUs (AMD EPYC).", "HSE06 relaxation, with a search for lower states, in our DFT code, 5 runs (64 atoms): 133 to 1,042 s each on 8 vCPUs (AMD EPYC, Intel Xeon).", "HSE06 band edges of the host in our DFT code (8 atoms): 12 s on 16 vCPUs (AMD EPYC).", "HSE06 relaxation of the host's own cell in our DFT code (8 atoms): 16 s on 8 vCPUs (AMD EPYC).", "HSE06 band edges of the host in our DFT code (8 atoms): 24 s on 8 vCPUs (AMD EPYC).", "DD-RSH-CAM single point, with a search for lower states, in our DFT code (64 atoms): 240 s on 8 vCPUs (AMD EPYC).", "DD-RSH-CAM relaxation, with a search for lower states, in our DFT code, 4 runs (64 atoms): 191 to 1,556 s each on 8 vCPUs (AMD EPYC, Intel Xeon).", "DD-RSH-CAM band edges of the host in our DFT code (8 atoms): 14 s on 16 vCPUs (AMD EPYC).", "DD-RSH-CAM relaxation of the host's own cell in our DFT code (8 atoms): 81 s on 8 vCPUs (Intel Xeon).", "DD-RSH-CAM band edges of the host in our DFT code (8 atoms): 54 s on 8 vCPUs (Intel Xeon).", "HSE06 single point of a reference in our DFT code, 2 runs (2 atoms): 5 to 10 s each on 8 vCPUs (AMD EPYC).", "r²SCAN single point, with a search for lower states, in our DFT code, 2 runs (64 atoms): 29 to 69 s each on 8 vCPUs (AMD EPYC, Intel Xeon).", "r²SCAN single point of a reference in our DFT code, 2 runs (2 atoms): 4 to 9 s each on 8 vCPUs (AMD EPYC)."]}